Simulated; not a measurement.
{"formula": "La2Pt6Sn", "space_group": "C2/m", "property": "relaxed structure and formation energy", "method": {"name": "r²SCAN", "program": "our DFT code", "known_error": "On alloys and other crystals with few anions or none in our tests, it missed measured formation enthalpies by 0.05 eV per atom and volumes by 1.5% on average. Its competing phases and elements may have used any of our builds. Put on one zero, their energies agreed within 0.13 meV per atom in nine of ten, but about one magnetic run in fifty ended in another state."}, "notes": ["A learned potential took the relaxation's first steps, and DFT finished it. No distortion of lower symmetry was looked for, except any that an order of spins or orbitals brings, so the crystal may be unstable against one.", "The values with spin–orbit coupling rest on a further run, with no atom moved. All the others leave it out. In our tests on six compounds, our DFT code and VASP differed by 0.01 eV per atom on average in the coupling's effect on the formation energy.", "The hull is built from a list of measured and predicted phases of these elements, in the same method. Most of those were relaxed by a learned potential and then loosely by DFT, which in a few left the potential's cell as it was.", "In our tests the cohesive energies of 22 transition metals missed by 0.4 eV per atom on average, and a compound carries its elements' errors in proportion.", "The states at the Fermi level are averaged over about 0.1 eV.", "A label such as Pt1 counts that element's sites, in the structure's order.", "The formation energy is relative to double hcp La, fcc Pt and grey Sn.", "Our list of phases has no other structure of this formula, so none was compared.", "r²SCAN puts grey tin, the reference for Sn, about 0.1 eV per atom too far below white tin, the metal (against the real difference in Mehl et al., arXiv:2010.07168). So a metal's formation energy can be about 0.1 eV too high for each Sn atom, as our fit to measured intermetallics also finds, with a wide scatter. That changes its energy above the hull only where elemental Sn is a competing phase."], "structure": {"cell": {"a": 9.945, "b": 5.764, "c": 6.483, "beta": 103.48}, "sites": [["La", "4i", 0.3608, 0, 0.1649], ["Pt", "4i", 0.1195, 0, 0.6781], ["Pt", "8j", 0.14, 0.2604, 0.3194], ["Sn", "2a", 0, 0, 0]], "relaxed_in": "r²SCAN", "before_relaxation": {"source": "a calculated one from the Alexandria database", "space_group": "C2/m", "cell": {"a": 9.99, "b": 5.804, "c": 6.513, "beta": 103.45}, "sites": [["La", "4i", 0.3603, 0, 0.165], ["Pt", "4i", 0.1198, 0, 0.6779], ["Pt", "8j", 0.1392, 0.2614, 0.3197], ["Sn", "2a", 0, 0, 0]]}}, "values": {"formation_energy_eV_per_atom": -0.962, "energy_above_hull_meV_per_atom": 34, "cohesive_energy_eV_per_atom": 5.98, "band_gap_eV": 0.0, "states_at_fermi_level_per_eV_per_atom": 0.41, "unenhanced_sommerfeld_coefficient_mJ_per_K2_per_mol_of_atoms": 0.96, "density_g_per_cm3": 14.4, "volume_Å3_per_atom": 20.08, "magnetic_order": "none", "formation_energy_with_spin_orbit_eV_per_atom": -0.92, "band_gap_with_spin_orbit_eV": 0.0, "states_at_fermi_level_with_spin_orbit_per_eV_per_atom": 0.4, "dimensions_of_bonding": 3, "is_polar": false, "nearest_neighbours_Å": {"Pt–Sn": 2.63, "La–Pt": 3.02}, "neighbours": {"La": "11 Pt (6 at 3.02 to 3.05 and 5 at 3.43 to 3.62 Å), 3 Sn (2 at 3.47 and 1 at 3.50 Å) and 3 La (1 at 3.87 and 2 at 3.94 Å)", "Pt1": "1 Sn at 2.63 Å, 7 Pt at 2.76 to 2.99 Å and 3 La (2 at 3.05 and 1 at 3.49 Å)", "Pt2": "1 Sn at 2.67 Å, 6 Pt at 2.76 to 3.00 Å and 4 La (2 at 3.02 to 3.05 and 2 at 3.43 to 3.62 Å)", "Sn": "6 Pt (2 at 2.63 and 4 at 2.67 Å) and 6 La (4 at 3.47 and 2 at 3.50 Å) [icosahedron]"}, "lowest_mixture_of_other_formulas": [{"formula": "La3Pt8Sn3", "space_group": "C2/m", "share_of_atoms": 0.518, "formation_energy_eV_per_atom": -1.008, "structure_is_by_analogy": true}, {"formula": "La2Pt7", "space_group": "R-3m", "share_of_atoms": 0.431, "formation_energy_eV_per_atom": -0.962, "structure_is_by_analogy": true}, {"formula": "La7Pt16", "space_group": "I-42m", "share_of_atoms": 0.05, "formation_energy_eV_per_atom": -1.148, "structure_is_by_analogy": true}], "energy_above_that_mixture_meV_per_atom": 34}, "notes_on_the_results": {"notes": ["The relaxed crystal is itself among the listed phases, one from Alexandria.", "No lower state came from starting with parallel spins."]}, "run_times": {"relaxation_and_ground_state": ["The learned potential PET-MAD, first guess at the structure, which DFT may not use (9 atoms): 10 s on 4 vCPUs (AMD EPYC).", "Our DFT code, r²SCAN single point, 2 runs (9 atoms): 13 s (48 k-points, spin-polarised) and 13 s (180 k-points, light settings) on 4 vCPUs (AMD EPYC).", "Our DFT code, r²SCAN single point, 3 runs (9 atoms): from 10 s (180 k-points, spin-polarised, light settings) to 12 s (525 k-points) on 16 vCPUs (AMD EPYC), summing to 32 s.", "Our DFT code, r²SCAN relaxation (9 atoms, 240 k-points, 6 steps): 16 s on 16 vCPUs (AMD EPYC).", "Our DFT code, r²SCAN single point with band energies (9 atoms, 245 k-points, bands at 369 k-points): 14 s on 16 vCPUs (AMD EPYC).", "Our DFT code, r²SCAN single point with density of states (9 atoms, 100 k-points, 800-point k-mesh for the density of states): 12 s on 16 vCPUs (AMD EPYC).", "Our DFT code, r²SCAN+SOC single point with density of states (9 atoms, 100 k-points, 800-point k-mesh for the density of states): 32 s on 16 vCPUs (AMD EPYC).", "Together these used 31 vCPU-minutes."]}}